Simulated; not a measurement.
{"formula": "Sc4Ir2Cu3", "space_group": "P-3m1", "property": "orbital make-up of the electronic states", "method": {"name": "r²SCAN, with Löwdin's projections of the states", "program": "our DFT code", "known_error": "In our tests on 61 crystals, our DFT code and VASP agreed within 0.05 eV on a centre and 1 point on a share nine times in ten, but another choice of orbitals often changes a share by 10 to 60% of itself, and typically moves a centre by 0.1 eV, or by 0.3 for an early metal's d and 0.7 for a metal's p."}, "notes": ["Our DFT code projects the states on free atoms' orbitals, made orthogonal by Löwdin's method, and our own script averages over energy, so counts and shares are approximate.", "A shell's centre is the mean energy of the middle 80% of its filled states, over all its element's atoms, and its marks are the means around their 10% and 90% points. Its count includes its share of the bonds, so a formally empty shell has one too.", "Energies are from the Fermi level, and states are counted down to −12 eV, or −17 for Sc 3d. A shell may have gaps between its marks, so its centre is a mean and needn't be a level. Weight in a distant band can pull a mark far out, and the centre too.", "Densities of states are of both spins, and are converged to about 5%, except beside narrow peaks and in dips. Those at the Fermi level are averaged over about 0.1 eV, so beside a steep edge they take in its tail.", "The rest of the states lies in shells that aren't named, such as most elements' outer s, or in no orbital, as between the atoms. Most metals' empty p shells aren't projected on, so their neighbours' counts and shares take in part of that weight.", "The d shell of Sc is wide enough to take in part of the neighbours' states, so its weight in the filled states and at the Fermi level can be too high.", "These states are calculated without spin–orbit coupling, which would split Ir 5d."], "structure": {"cell": {"a": 4.424, "c": 8.687}, "sites": [["Sc", "2c", 0, 0, 0.3275], ["Sc", "2d", "1/3", "2/3", 0.1108], ["Ir", "2d", "1/3", "2/3", 0.7843], ["Cu", "1a", 0, 0, 0], ["Cu", "2d", "1/3", "2/3", 0.4768]], "relaxed_in": "r²SCAN", "starting_structure": "a calculated one from the Alexandria database"}, "values": {"filled_shells": {"Sc 3d": {"electrons_per_atom": 1.9, "centre_eV": -2.54, "lower_mark_eV": -4.5, "upper_mark_eV": -0.4}, "Ir 5d": {"electrons_per_atom": 8.2, "centre_eV": -3.05, "lower_mark_eV": -4.2, "upper_mark_eV": -1.8}, "Cu 3d": {"electrons_per_atom": 9.7, "centre_eV": -3.19, "lower_mark_eV": -4.1, "upper_mark_eV": -2.2}}, "states_at_the_fermi_level_per_eV_per_atom": 0.5, "mean_states_per_eV_per_atom_in_ranges_from_the_fermi_level": {"−1.5 to 0 eV": 0.44, "−0.3 to 0 eV": 0.47, "0 to 0.3 eV": 0.43, "0 to 1.5 eV": 0.71}, "shares_at_the_fermi_level_percent": {"Sc 3d": 50, "Ir 5d": 9, "Cu 3d": 6, "the rest": 35}, "states_at_the_fermi_level_per_eV_per_atom_of_its_element": {"Sc 3d": 0.56, "Ir 5d": 0.21, "Cu 3d": 0.086}}, "ground_state": {"method": "r²SCAN", "program": "our DFT code", "energy_above_hull_meV_per_atom": 94, "magnetic_order": "none"}, "notes_on_the_results": {"notes": ["Within 1.5 eV of the Fermi level the density of states, per eV and atom and averaged over about 0.1 eV, is highest (1.06) at +0.70 eV. It stays above half of that from +0.33 to +1.03 eV. Within 1.5 eV of the Fermi level it is lowest (0.33) at −0.90 eV."]}, "run_times": {"this_property": ["Our DFT code, r²SCAN single point with density of states (9 atoms, 324 k-points, 2,312-point k-mesh for the density of states): 23 s on 16 vCPUs (Intel Xeon)."]}}